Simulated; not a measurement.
{"formula": "P3N3Cl3F3", "space_group": "Cmc2_1", "property": "orbital make-up of the electronic states", "method": {"name": "r²SCAN+rVV10, with Löwdin's projections of the states", "program": "our DFT code", "known_error": "In our tests on 61 crystals, our DFT code and VASP agreed within 0.05 eV on a centre and 1 point on a share nine times in ten, but another choice of orbitals often changes a share by 10 to 60% of itself, and typically moves a centre by 0.1 eV, or by 0.3 for an early metal's d and 0.7 for a metal's p."}, "notes": ["Our DFT code projects the states on free atoms' orbitals, made orthogonal by Löwdin's method, and our own script averages over energy, so counts and shares are approximate.", "A shell's centre is the mean energy of the middle 80% of its filled states, over all its element's atoms, and its marks are the means around their 10% and 90% points. Its count includes its share of the bonds, so a formally empty shell has one too.", "What a shell has below the lowest energy that is counted, as in the 2s bands of N, O and F, is left out, so its count can be short.", "Energies are from the valence-band top, and states are counted down to −12 eV. A shell may have gaps between its marks, so its centre is a mean and needn't be a level. Weight in a distant band can pull a mark far out, and the centre too.", "The shares of the highest filled and the lowest empty state are means over any states that are degenerate with them. Those within 0.3 eV can differ, since a flatter band nearby can outweigh that state.", "The remaining notes are on the crystal's structure and ground state.", "In a crystal of molecules, the gap in r²SCAN+rVV10 was typically 35 to 45% narrower than by G₀W₀ in our tests."], "caution": "Some of these results are doubtful; see the notes after them.", "structure": {"cell": {"a": 12.408, "b": 9.254, "c": 7.467}, "sites": [["P", "4a", 0, 0.1639, 0], ["P", "8b", 0.1109, 0.3087, 0.2621], ["N", "4a", 0, 0.3639, 0.3408], ["N", "8b", 0.1089, 0.1999, 0.0991], ["Cl", "4a", 0, 0.2442, 0.7529], ["Cl", "8b", 0.2079, 0.4738, 0.2092], ["F", "4a", 0, 0.0005, 0.9563], ["F", "8b", 0.1742, 0.2357, 0.4153]], "relaxed_in": "r²SCAN+rVV10", "starting_structure": "a measured one from the Crystallography Open Database"}, "values": {"filled_shells": {"P 3p": {"electrons_per_atom": 1.4, "centre_eV": -5.79, "lower_mark_eV": -8.7, "upper_mark_eV": -1.9}, "N 2p": {"electrons_per_atom": 4.4, "centre_eV": -2.45, "lower_mark_eV": -8.1, "upper_mark_eV": -0.2}, "Cl 3p": {"electrons_per_atom": 5.2, "centre_eV": -2.22, "lower_mark_eV": -5.4, "upper_mark_eV": -0.7}, "F 2p": {"electrons_per_atom": 5.5, "centre_eV": -5.4, "lower_mark_eV": -8.1, "upper_mark_eV": -3.5}}, "shares_within_0.3_eV_of_the_valence_band_top_percent": {"N 2p": 67, "Cl 3p": 24, "F 2p": 3, "P 3p": 2, "the rest": 3}, "shares_within_0.3_eV_of_the_conduction_band_bottom_percent": {"Cl 3p": 23, "P 3p": 15, "F 2p": 7, "N 2p": 1, "the rest": 54}, "shares_of_the_highest_filled_state_percent": {"N 2p": 65, "Cl 3p": 28, "F 2p": 3, "P 3p": 2, "the rest": 3}, "shares_of_the_lowest_empty_state_percent": {"Cl 3p": 19, "F 2p": 5, "P 3p": 4, "N 2p": 2, "the rest": 70}}, "ground_state": {"method": "r²SCAN+rVV10", "program": "our DFT code", "energy_above_hull_meV_per_atom": 24, "magnetic_order": "none"}, "notes_on_the_results": {"notes": ["The rest of the states lies in shells that aren't named, such as most elements' outer s, or in no orbital, as between the atoms. At the conduction-band bottom it is so large that the named shells are a poor description.", "The remaining notes are on the crystal's structure and ground state.", "Its volume ends 9% smaller than in the measured structure from which it began. The calculation leaves out thermal and zero-point expansion."]}, "run_times": {"this_property": ["Our DFT code, r²SCAN+rVV10 single point with density of states (24 atoms, 4×4×4 k-mesh, 8×8×8 k-mesh for the density of states): 70 s on 16 vCPUs (AMD EPYC)."]}}